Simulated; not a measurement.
{"formula": "RbCeF5", "space_group": "C2/c", "property": "refractive index and optical absorption", "method": {"name": "r²SCAN by independent particles, moved to HSE06's gap, without excitons, local fields, phonons or spin–orbit coupling", "program": "dft", "known_error": "In our tests on 54 crystals with direct gaps over 1.2 eV, it missed the refractive index measured below the gap by 3% on average, while Abbe numbers were about a quarter too high, and absorption near the edge was often only half the measured."}, "notes": ["r²SCAN misplaces the f levels of Ce, so the transitions from or to them are unreliable.", "The onsets share the error of HSE06's gap. In our three tests on gaps that end in an empty f level, HSE06 without spin–orbit coupling lay 0 to 1.1 eV above the measured optical gap.", "Coordinates of k are in the reciprocal axes of the conventional cell.", "The remaining notes are on the crystal's structure and ground state.", "The gap of a halide in r²SCAN is typically 25 to 35% too narrow, by our tests."], "caution": "Some of these results are doubtful; see the notes after them.", "structure": {"cell": {"a": 4.51, "b": 16.86, "c": 6.122, "beta": 92.32}, "sites": [["Rb", "4e", 0, 0.1777, 0.25], ["Ce", "4e", 0, 0.4265, 0.25], ["F", "4e", 0, 0.8924, 0.25], ["F", "8f", 0.0166, 0.3287, 0.0259], ["F", "8f", 0.2262, 0.47, 0.589]], "relaxed_in": "r²SCAN", "starting_structure": "a guess, made by putting other elements into another crystal's structure, and relaxing or resizing it with learned potentials"}, "values": {"refractive_index_at_long_wavelengths": 1.6, "electronic_permittivity": 2.57, "refractive_index_at_589_nm": 1.63, "refractive_index_at_589_nm_by_polarisation": {"nearly perpendicular to the bc plane": 1.6, "at 7° from c": 1.63, "along b": 1.67}, "birefringence_at_long_wavelengths": 0.059, "birefringence_at_589_nm": 0.064, "abbe_number": 29, "onset_of_direct_absorption_at_1_per_μm_eV": 4.74, "onset_above_band_gap_eV": 0.01, "onset_of_direct_absorption_at_10_per_μm_eV": 4.86, "direct_absorption_at_589_nm_per_μm": 0, "efficiency_of_an_ideal_solar_cell_0.5_μm_thick_by_direct_absorption_percent": 0.0}, "ground_state": {"method": "r²SCAN", "program": "dft", "energy_above_hull_meV_per_atom": 0, "magnetic_order": "none"}, "notes_on_the_results": {"notes": ["Every transition is moved up by 1.78 eV, which makes the least direct gap 4.74 eV, as in HSE06. That is also its band gap, to within 0.02 eV.", "The transition across r²SCAN's least direct gap, at a point near k = (0.42, 0.97, 0.03), is weak: its Kane energy 2|p|²/m is 0.03 eV, as a mean over polarisations. No transition at that point up to 3.0 eV higher has a mean Kane energy of 1 eV.", "The polarisations' onsets lie close together: their spread, from where one reaches 1 per μm to where all do, is 0.06 eV.", "Up to 12 eV, the mean ε₂, smoothed by 0.1 eV, has peaks of 2.9 at 5.3 eV and 1.2 at 7.3 eV.", "Spin–orbit coupling, which is left out, narrows the least direct gap by 0.12 eV, and may move the onsets by as much."]}, "run_times": {"this_property": ["HSE06 single point with band energies (14 atoms, 40 k-points, bands at 5 k-points): 86 s on 16 vCPUs (Intel Xeon).", "r²SCAN single point with independent-particle optics (14 atoms, 72 k-points, 128 bands, k·p interpolation between the k-points): 50 s on 4 vCPUs (Intel Xeon).", "r²SCAN single point with independent-particle optics (14 atoms, 72 k-points, 1 k-point for the optics, 48 empty bands): 25 s on 4 vCPUs (Intel Xeon).", "Together these used 28 vCPU-minutes."]}}